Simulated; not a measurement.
{"formula": "LaAuBi", "space_group": "R-3m", "property": "orbital make-up of the electronic states", "method": {"name": "r²SCAN+rVV10, with Löwdin's projections of the states", "program": "our DFT code", "known_error": "In our tests on 61 crystals, our DFT code and VASP agreed within 0.05 eV on a centre and 1 point on a share nine times in ten, but another choice of orbitals often changes a share by 10 to 60% of itself, and typically moves a centre by 0.1 eV, or by 0.3 for an early metal's d and 0.7 for a metal's p."}, "notes": ["Our DFT code projects the states on free atoms' orbitals, made orthogonal by Löwdin's method, and our own script averages over energy, so counts and shares are approximate.", "A shell's centre is the mean energy of the middle 80% of its filled states, over all its element's atoms, and its marks are the means around their 10% and 90% points. Its count includes its share of the bonds, so a formally empty shell has one too.", "Energies are from the Fermi level, and states are counted down to −12 eV, or −17 for La 5d, Bi 6s and Bi 6p. A shell may have gaps between its marks, so its centre is a mean and needn't be a level. Weight in a distant band can pull a mark far out, and the centre too.", "Densities of states are of both spins, and are converged to about 5%, except beside narrow peaks and in dips. Those at the Fermi level are averaged over about 0.1 eV, so beside a steep edge they take in its tail.", "The rest of the states lies in shells that aren't named, such as most elements' outer s, or in no orbital, as between the atoms. Most metals' empty p shells aren't projected on, so their neighbours' counts and shares take in part of that weight.", "The d shell of La is wide enough to take in part of the neighbours' states, so its weight in the filled states and at the Fermi level can be too high.", "The f shell of La is empty in the free atom, so its count is mixed in from other states, and its weight in the filled states and at the Fermi level depends much on the projection.", "These states are calculated without spin–orbit coupling, which would split Au 5d and Bi 6p."], "caution": "The crystal's structure or ground state is in some doubt; see the notes after the results.", "values": {"filled_shells": {"La 5d": {"electrons_per_atom": 2.1, "centre_eV": -2.72, "lower_mark_eV": null, "upper_mark_eV": -0.7}, "La 4f": {"electrons_per_atom": 0.2, "centre_eV": -2.1, "lower_mark_eV": -5.3, "upper_mark_eV": -0.3}, "Au 5d": {"electrons_per_atom": 9.6, "centre_eV": -4.94, "lower_mark_eV": -5.7, "upper_mark_eV": -3.9}, "Bi 6s": {"electrons_per_atom": 1.7, "centre_eV": -11.14, "lower_mark_eV": -11.7, "upper_mark_eV": -7.2}, "Bi 6p": {"electrons_per_atom": 3.6, "centre_eV": -2.59, "lower_mark_eV": -5.8, "upper_mark_eV": -1.0}}, "states_at_the_fermi_level_per_eV_per_atom": 0.26, "mean_states_per_eV_per_atom_in_ranges_from_the_fermi_level": {"−1.5 to 0 eV": 0.35, "−0.3 to 0 eV": 0.19, "0 to 0.3 eV": 0.28, "0 to 1.5 eV": 0.56}, "shares_at_the_fermi_level_percent": {"La 5d": 47, "Bi 6p": 22, "La 4f": 8, "Au 5d": 3, "Bi 6s": 2, "the rest": 17}, "states_at_the_fermi_level_per_eV_per_atom_of_its_element": {"La 5d": 0.37, "La 4f": 0.063, "Au 5d": 0.027, "Bi 6s": 0.012, "Bi 6p": 0.18}}, "structure": {"cell": {"a": 4.936, "c": 24.678}, "sites": [["La", "6c", 0, 0, 0.2419], ["Au", "6c", 0, 0, 0.3757], ["Bi", "3a", 0, 0, 0], ["Bi", "3b", 0, 0, 0.5]], "relaxed_in": "r²SCAN+rVV10", "starting_structure": "a calculated one from the Alexandria database"}, "ground_state": {"method": "r²SCAN+rVV10", "program": "our DFT code", "energy_above_hull_meV_per_atom": 59, "magnetic_order": "none"}, "notes_on_the_results": {"notes": ["Part of La 5d lies far down, among the s bands, which pull its lower mark down to −7.4 eV, so that isn't given as a value.", "Within 1.5 eV of the Fermi level the density of states, per eV and atom and averaged over about 0.1 eV, is highest (1.08) at the upper end of that range. Within 1.5 eV of the Fermi level it is lowest (0.18) at −0.15 eV.", "The remaining notes are on the crystal's structure and ground state.", "Another structure of this formula, one built by analogy with a form of LaAuSb, in space group P6_3/mmc, lies 29 meV per atom below the crystal.", "Spin–orbit coupling takes the ground state's density of states at the Fermi level from 0.26 to 0.18 per eV per atom."]}, "run_times": {"this_property": ["Our DFT code, r²SCAN+rVV10 single point with density of states (6 atoms, 9×9×9 k-mesh, 16×16×16 k-mesh for the density of states): 16 s on 16 vCPUs (AMD EPYC)."]}}